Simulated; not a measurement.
{"material": "amorphous Si₀.₈P₀.₂O₂.₁ on GaAs", "family": "amorphous insulators on silicon, germanium and other cubic channels", "design": {"channel": "GaAs", "host": "Si", "guest": "P", "share": 0.2, "nitrogen": 0}, "what": "one cell of amorphous Si₀.₈P₀.₂O₂.₁", "formula": "O84P8Si32", "method": "Quenched from the melt with the learned potential PET-MAD, which also gave the vibrations, and relaxed with its cell in r²SCAN (our DFT code). The gap with vibrations is from one snapshot, so its difference from the gap at rest is noisy. A gap is at Γ. It passes over one filled level for every 20 anions, and up to as many empty ones that are spread over fewer than ten atoms. The optical permittivity is from r²SCAN in VASP.", "check_against_measurements": {"summary": "This method failed its check, against internal photoemission from one group on 12 channels and photoemission from seven groups on silicon. Between channels, a change in the insulator's conduction edge over the channel's valence edge was 0.68 eV off (root mean square), where 0.5 was allowed and predicting no change gives 0.70. A change of insulator was 0.69 eV off for electrons, against 0.64, and 0.87 for holes, against 0.92. Without silica, both were about twice as far off as predicting no change. Against internal photoemission, the conduction edges of insulators other than silica lay 0.5 eV too low on silicon, on average, and 0.5 eV too high on germanium. Barriers for holes were 0.7 eV too high on average, and Al₂O₃'s and HfO₂'s on silicon 0.9 to 2.3 eV too high. Nine of the alloy channels weren't compared, SiGe among them. The channel's gap, which the barrier for electrons subtracts, is unchecked, as are the density, the permittivity and the bonds.", "properties": {}}, "caveats": ["By our own rule, a cell is partly crystallised if its cations' strongest Bragg peak is over half a perfect crystal's. Glassy ones have 0.15 to 0.4 of it, and some lie between.", "The hybrid's gaps of these glasses can miss those of real films by about 2 eV either way. Silica's is 9.9 eV against a measured 8.9 (Afanas'ev and Stesmans, 2000)."], "quench_ps": 13.8, "partly_crystallised": false, "density_g_cm3": 2.269, "optical_permittivity_zz": 2.147, "gap_ev": {"r2scan": 5.458, "hse06": 6.586, "dielectric_dependent_pbe0": 9.61, "dielectric_dependent_pbe0_with_vibrations": 9.001}, "cations": {"P": {"anions_around": 4.0, "median_bond_angstrom": 1.551}, "Si": {"anions_around": 4.062, "median_bond_angstrom": 1.62}}, "largest_force_left_ev_angstrom": 0.023, "structure_from_learned_potential": {"lattice_angstrom": [[12.208, 0.0, 0.0], [0.0, 12.208, 0.0], [0.0, 0.0, 12.208]], "sites_fractional": [["O", 0.6143, 0.0987, 0.293], ["O", 0.2629, 0.117, 0.3424], ["O", 0.5151, 0.9102, 0.2862], ["O", 0.1323, 0.7959, 0.2445], ["O", 0.6887, 0.4698, 0.414], ["O", 0.714, 0.2156, 0.4398], ["O", 0.1789, 0.7217, 0.8528], ["Si", 0.1709, 0.367, 0.6235], ["O", 0.8332, 0.5132, 0.2726], ["O", 0.8205, 0.049, 0.5337], ["O", 0.4921, 0.4119, 0.4931], ["O", 0.418, 0.7509, 0.3987], ["O", 0.6022, 0.16, 0.7443], ["O", 0.5829, 0.6788, 0.9346], ["Si", 0.3875, 0.5094, 0.8805], ["O", 0.3899, 0.3867, 0.8348], ["Si", 0.4741, 0.7155, 0.862], ["Si", 0.4044, 0.9035, 0.713], ["O", 0.1444, 0.596, 0.4291], ["O", 0.4487, 0.026, 0.6931], ["O", 0.2078, 0.8741, 0.0425], ["Si", 0.5657, 0.4226, 0.3848], ["Si", 0.2229, 0.2861, 0.1015], ["Si", 0.9365, 0.6114, 0.6886], ["Si", 0.8184, 0.1798, 0.5125], ["O", 0.9298, 0.3457, 0.1112], ["Si", 0.2519, 0.6714, 0.9486], ["O", 0.0784, 0.0795, 0.5001], ["O", 0.7742, 0.8087, 0.7835], ["P", 0.1949, 0.0013, 0.0411], ["Si", 0.9989, 0.4005, 0.8014], ["Si", 0.0248, 0.425, 0.0594], ["O", 0.2317, 0.4203, 0.3628], ["O", 0.0672, 0.8936, 0.8197], ["O", 0.9775, 0.6739, 0.2845], ["O", 0.4477, 0.2399, 0.6255], ["P", 0.023, 0.7905, 0.3158], ["O", 0.8308, 0.6202, 0.4513], ["O", 0.725, 0.3205, 0.8142], ["O", 0.1085, 0.786, 0.6461], ["Si", 0.8166, 0.2448, 0.7554], ["O", 0.938, 0.2817, 0.7956], ["P", 0.1322, 0.4753, 0.4108], ["O", 0.2993, 0.3946, 0.6077], ["O", 0.9968, 0.5373, 0.1264], ["O", 0.3185, 0.2768, 0.0076], ["P", 0.7665, 0.5623, 0.3714], ["O", 0.2806, 0.0596, 0.1005], ["O", 0.7789, 0.8328, 0.5767], ["O", 0.3726, 0.7291, 0.9497], ["Si", 0.253, 0.2595, 0.3435], ["Si", 0.4712, 0.1515, 0.7218], ["O", 0.6811, 0.6435, 0.3071], ["Si", 0.6708, 0.2162, 0.3148], ["P", 0.1594, 0.1102, 0.5919], ["O", 0.5134, 0.7084, 0.2137], ["O", 0.6392, 0.0062, 0.8817], ["O", 0.2884, 0.9132, 0.4239], ["O", 0.1557, 0.2335, 0.6103], ["Si", 0.1689, 0.9735, 0.8011], ["O", 0.5424, 0.2904, 0.9501], ["O", 0.6247, 0.5686, 0.1251], ["Si", 0.1135, 0.7027, 0.5339], ["Si", 0.6673, 0.3358, 0.9327], ["O", 0.0737, 0.0061, 0.0865], ["O", 0.1527, 0.399, 0.0836], ["O", 0.0299, 0.4621, 0.3324], ["O", 0.4052, 0.8481, 0.5939], ["Si", 0.9638, 0.5481, 0.253], ["P", 0.7403, 0.7535, 0.6804], ["O", 0.6239, 0.7216, 0.6631], ["O", 0.6694, 0.4687, 0.949], ["O", 0.4008, 0.1784, 0.831], ["O", 0.6735, 0.9888, 0.6744], ["O", 0.4532, 0.0539, 0.4336], ["Si", 0.2198, 0.7882, 0.146], ["O", 0.13, 0.0598, 0.7022], ["O", 0.0106, 0.4355, 0.9283], ["P", 0.6765, 0.0583, 0.7817], ["O", 0.4395, 0.6009, 0.7978], ["Si", 0.5588, 0.0046, 0.3695], ["O", 0.9468, 0.8784, 0.2913], ["O", 0.5777, 0.313, 0.3137], ["Si", 0.0274, 0.1156, 0.1467], ["O", 0.8143, 0.6485, 0.6588], ["O", 0.3366, 0.8123, 0.2016], ["O", 0.0235, 0.6154, 0.5881], ["O", 0.4755, 0.8283, 0.7949], ["O", 0.7671, 0.2464, 0.2296], ["Si", 0.835, 0.2526, 0.1147], ["O", 0.7458, 0.275, 0.0206], ["O", 0.1197, 0.394, 0.7411], ["Si", 0.036, 0.1593, 0.3939], ["O", 0.9253, 0.211, 0.4411], ["O", 0.2486, 0.7195, 0.5282], ["Si", 0.0823, 0.7688, 0.7741], ["O", 0.2654, 0.5426, 0.9173], ["O", 0.927, 0.486, 0.7326], ["O", 0.9051, 0.1402, 0.1021], ["O", 0.643, 0.9568, 0.4587], ["O", 0.0589, 0.7839, 0.4376], ["O", 0.793, 0.1159, 0.7874], ["O", 0.8139, 0.2514, 0.6232], ["O", 0.2746, 0.076, 0.5569], ["Si", 0.7306, 0.9536, 0.5588], ["Si", 0.4404, 0.8026, 0.2799], ["O", 0.1229, 0.2555, 0.3787], ["Si", 0.3977, 0.3299, 0.5429], ["Si", 0.3368, 0.8054, 0.4904], ["O", 0.2809, 0.9183, 0.7622], ["P", 0.5822, 0.6085, 0.2352], ["O", 0.3475, 0.2692, 0.4382], ["O", 0.2854, 0.2837, 0.2173], ["O", 0.9819, 0.6855, 0.7896], ["O", 0.0207, 0.0998, 0.2784], ["O", 0.1163, 0.2048, 0.106], ["O", 0.1002, 0.4191, 0.5231], ["Si", 0.3218, 0.0413, 0.4301], ["Si", 0.5862, 0.5601, 0.9934], ["O", 0.1878, 0.0376, 0.9169], ["O", 0.5189, 0.5189, 0.2979], ["Si", 0.4129, 0.2811, 0.9139], ["O", 0.4635, 0.5106, 0.9925], ["O", 0.2089, 0.6767, 0.0757]]}, "structure_after_r2scan": {"lattice_angstrom": [[12.096, -0.15, 0.227], [-0.15, 12.734, 0.379], [0.227, 0.379, 11.848]], "sites_fractional": [["O", 0.608, 0.1026, 0.2973], ["O", 0.2605, 0.1037, 0.3322], ["O", 0.5307, 0.9089, 0.2889], ["O", 0.1565, 0.7773, 0.2508], ["O", 0.6871, 0.4561, 0.4084], ["O", 0.7025, 0.2121, 0.4472], ["O", 0.1878, 0.7184, 0.8505], ["Si", 0.1593, 0.353, 0.6186], ["O", 0.8416, 0.5162, 0.2752], ["O", 0.8138, 0.0532, 0.5414], ["O", 0.4828, 0.4042, 0.4848], ["O", 0.4112, 0.7606, 0.3996], ["O", 0.5989, 0.1568, 0.7385], ["O", 0.6033, 0.6772, 0.9263], ["Si", 0.4055, 0.5183, 0.8686], ["O", 0.4079, 0.4014, 0.8223], ["Si", 0.5142, 0.7181, 0.8261], ["Si", 0.3994, 0.9089, 0.7123], ["O", 0.141, 0.5995, 0.44], ["O", 0.4359, 0.0322, 0.6975], ["O", 0.2029, 0.8797, 0.0463], ["Si", 0.5631, 0.4166, 0.3753], ["Si", 0.2209, 0.2945, 0.0934], ["Si", 0.9286, 0.6101, 0.7067], ["Si", 0.8114, 0.1801, 0.5144], ["O", 0.9311, 0.3484, 0.1227], ["Si", 0.276, 0.6715, 0.9371], ["O", 0.0637, 0.0818, 0.4978], ["O", 0.7948, 0.8182, 0.8058], ["P", 0.1924, 0.002, 0.0384], ["Si", 0.9875, 0.3986, 0.8031], ["Si", 0.0255, 0.4286, 0.0618], ["O", 0.2472, 0.448, 0.3629], ["O", 0.0615, 0.8746, 0.8318], ["O", 0.9818, 0.675, 0.2774], ["O", 0.4473, 0.2288, 0.6093], ["P", 0.0367, 0.783, 0.3089], ["O", 0.8236, 0.5971, 0.4676], ["O", 0.7138, 0.3227, 0.8068], ["O", 0.0936, 0.7806, 0.6489], ["Si", 0.8071, 0.2458, 0.7603], ["O", 0.9253, 0.2838, 0.8051], ["P", 0.1426, 0.4866, 0.4093], ["O", 0.2911, 0.3693, 0.6057], ["O", 0.9998, 0.5401, 0.1165], ["O", 0.3136, 0.2902, 0.9935], ["P", 0.7683, 0.5512, 0.3764], ["O", 0.2812, 0.0597, 0.0886], ["O", 0.7603, 0.8388, 0.5947], ["O", 0.3994, 0.7197, 0.9245], ["Si", 0.2571, 0.2331, 0.3314], ["Si", 0.4665, 0.1516, 0.7188], ["O", 0.6875, 0.6349, 0.3113], ["Si", 0.6639, 0.2155, 0.3179], ["P", 0.1429, 0.1062, 0.5918], ["O", 0.5261, 0.7105, 0.2214], ["O", 0.6186, 0.0186, 0.9041], ["O", 0.2685, 0.9088, 0.4289], ["O", 0.1367, 0.2227, 0.6147], ["Si", 0.1577, 0.9603, 0.8022], ["O", 0.5411, 0.2974, 0.9546], ["O", 0.6344, 0.5779, 0.1214], ["Si", 0.108, 0.6975, 0.5401], ["Si", 0.6671, 0.344, 0.933], ["O", 0.0709, 0.0143, 0.0875], ["O", 0.1523, 0.4025, 0.0876], ["O", 0.0439, 0.4745, 0.3259], ["O", 0.3993, 0.8591, 0.5898], ["Si", 0.9727, 0.5546, 0.248], ["P", 0.747, 0.7649, 0.7128], ["O", 0.6246, 0.7287, 0.7207], ["O", 0.6785, 0.4703, 0.9485], ["O", 0.4015, 0.1944, 0.8271], ["O", 0.6718, 0.9874, 0.6988], ["O", 0.4416, 0.0396, 0.4317], ["Si", 0.239, 0.7883, 0.1398], ["O", 0.1101, 0.0439, 0.7016], ["O", 0.0109, 0.4317, 0.9282], ["P", 0.6658, 0.0634, 0.7973], ["O", 0.4658, 0.6038, 0.7777], ["Si", 0.5561, 0.0021, 0.3735], ["O", 0.9732, 0.8728, 0.2707], ["O", 0.5762, 0.312, 0.3073], ["Si", 0.0258, 0.1214, 0.1385], ["O", 0.8108, 0.6631, 0.68], ["O", 0.3579, 0.8218, 0.1871], ["O", 0.0166, 0.6113, 0.6011], ["O", 0.4812, 0.8413, 0.7859], ["O", 0.768, 0.2415, 0.2328], ["Si", 0.8373, 0.2568, 0.1135], ["O", 0.7496, 0.2841, 0.0185], ["O", 0.1065, 0.3858, 0.7361], ["Si", 0.0292, 0.1648, 0.3885], ["O", 0.9188, 0.2161, 0.4347], ["O", 0.2452, 0.7168, 0.5416], ["Si", 0.0806, 0.7577, 0.784], ["O", 0.2812, 0.5475, 0.9082], ["O", 0.91, 0.4855, 0.7445], ["O", 0.9062, 0.1514, 0.091], ["O", 0.6342, 0.9643, 0.4748], ["O", 0.0544, 0.775, 0.4377], ["O", 0.7824, 0.1218, 0.8034], ["O", 0.8141, 0.2479, 0.6241], ["O", 0.2598, 0.0763, 0.553], ["Si", 0.7219, 0.9592, 0.5752], ["Si", 0.4529, 0.8063, 0.2761], ["O", 0.1284, 0.2512, 0.3704], ["Si", 0.3891, 0.3177, 0.5323], ["Si", 0.328, 0.8076, 0.4946], ["O", 0.2711, 0.9131, 0.7586], ["P", 0.5899, 0.6107, 0.2346], ["O", 0.3423, 0.2614, 0.4258], ["O", 0.2883, 0.2834, 0.2083], ["O", 0.9834, 0.6691, 0.8102], ["O", 0.0131, 0.1064, 0.2753], ["O", 0.119, 0.2089, 0.0958], ["O", 0.0972, 0.4133, 0.5166], ["Si", 0.3098, 0.0293, 0.4306], ["Si", 0.5979, 0.5625, 0.9873], ["O", 0.1803, 0.0317, 0.9082], ["O", 0.521, 0.5179, 0.293], ["Si", 0.417, 0.2945, 0.9035], ["O", 0.4746, 0.5122, 0.9871], ["O", 0.2356, 0.6843, 0.07]]}, "run_times": ["r²SCAN and HSE06 on the channel's crystal in our DFT code (8 atoms): 46 s on 16 vCPUs (Intel Xeon).", "melt, quench and vibrations of the glass with PET-MAD, 6 runs (124 atoms): 1,257 to 6,115 s each on 4 vCPUs (AMD EPYC, Intel Xeon).", "r²SCAN relaxation of the glass in our DFT code, 6 runs (124 atoms): 129 to 330 s each on 16 vCPUs (AMD EPYC, Intel Xeon).", "levels of the glass in our DFT code, once with HSE06 and twice with dielectric-dependent PBE0, 6 runs (124 atoms): 301 to 378 s each on 16 vCPUs (AMD EPYC).", "melt and quench of the insulator on the channel with PET-MAD, 10 runs (255 atoms): 1,343 to 5,840 s each on 16 vCPUs (AMD EPYC).", "r²SCAN relaxation of the stack in our DFT code, 10 runs (255 atoms): 295 to 1,275 s each on 16 vCPUs (AMD EPYC, Intel Xeon)."]}